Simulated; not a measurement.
{"formula": "K5AgO2S", "space_group": "P4/mmm", "property": "point defect", "of": {"defect": "Eu on Ag's site"}, "method": {"name": "r²SCAN+rVV10 supercell at one k-point, searched from several starting structures in PBEsol, corrected for its size, and set against HSE06's band edges", "program": "VASP 6.6.1, with our DFT code for the band edges and the permittivity, and pydefect 0.10.1 for the correction", "known_error": "Levels of a 4f shell weren't checked against measurement, but in r²SCAN Eu's lay 1.1 and 2.9 eV nearer the valence band, in two crystals, than an empirical model of spectra puts them; formation energies were 0.5 eV off for Schottky and Frenkel pairs, nearly all in halides, and a like calculation of neutral oxygen vacancies was 0.8 eV off."}, "notes": ["Charges from +2 to −2 were calculated, in a supercell of 54 atoms whose images lie 11.6 Å apart. There, at one mean-value k-point, away from Γ, VASP relaxed 14 defect structures with PBEsol, and then, with r²SCAN+rVV10, the best at each charge that the defect held. A relaxation stops, often at its first step in the second functional, once it is predicted to gain under 4 meV more in the first or 8 meV in the second, and that gain is counted. One that runs out of steps may have up to 50 meV left. The size correction (after Kumagai and Oba) uses a static permittivity of 7.2 to 8.4 by axis.", "Each charge's spin was set by Hund's rule. Only the nearest neighbours are listed, so longer bonds may be left out.", "The remaining notes are on the crystal's structure and ground state.", "r²SCAN+rVV10 puts Cu's and Ag's filled d levels too high, so such a compound's gap is typically 0.6 to 1.1 eV too narrow, and can close."], "caution": "Some of these results are doubtful; see the notes after them.", "values": {"stable_charges": null, "transition_levels": null, "formation_energy_with_fermi_level_at_valence_band_top_eV": null, "formation_energy_with_fermi_level_in_mid_gap_eV": null}, "structure": {"cell": {"a": 5.166, "c": 9.114}, "sites": [["K", "1a", 0, 0, 0], ["K", "4i", 0, 0.5, 0.2394], ["Ag", "1b", 0, 0, 0.5], ["O", "2g", 0, 0, 0.2803], ["S", "1c", 0.5, 0.5, 0]], "relaxed_in": "r²SCAN+rVV10", "starting_structure": "a calculated one from the Open Quantum Materials Database"}, "ground_state": {"method": "r²SCAN+rVV10", "program": "our DFT code", "energy_above_hull_meV_per_atom": 33, "magnetic_order": "none"}, "notes_on_the_results": {"notes": ["The band edges are HSE06's, by our DFT code, 2.9 eV apart. Aligned by the mean electrostatic potential, HSE06's valence-band top lies 0.70 eV below r²SCAN+rVV10's, and its conduction-band bottom 0.47 eV above r²SCAN+rVV10's, whose gap is 1.76 eV with the supercell's settings. Unless it is said below, a deep level stays put while those edges move, so its depth changes by that edge's shift.", "The defect's levels aren't settled, since at a charge of +2 a run didn't finish or didn't settle.", "The study goes on without counting those runs of the defect, so none of the numbers below is settled. That leaves no calculated state at a charge of +2, though one there may be stable. It may lie far lower, so any formation energy below may be far too high, and any charge beyond those that were calculated is a guess. As the Fermi level rises through the gap, the defect's charge goes from +1 to 0. (+1/0) lies 1.84 eV above the valence-band top and 1.09 eV below the conduction-band bottom. But one of the defect's orbitals is on the border between those that move with their band edge and those that don't, which leaves its acceptor level (between 2.47 and 2.93 eV above the valence-band top) unsettled.", "At a charge of +1, with seven unpaired electrons and 96% of the atoms' spin on one Eu, it has 2 O at 2.13 Å, where Ag had 2 O at 2.00 Å, and lies 1.4 Å off the site, and 2 K atoms have moved 0.7 to 0.8 Å away from the defect's site. At a charge of 0, with eight unpaired electrons and 93% of the atoms' spin on one Eu, it has 2 O at 2.16 Å, where Ag had 2 O at 2.00 Å, and lies 1.3 Å off the site, and 2 K atoms have moved 0.7 Å away from the defect's site.", "Formation energy, not settled: 2.36 eV with the Fermi level in mid-gap (0.89 eV at the valence-band top and 2.74 eV at the conduction-band bottom), under the conditions of growth that favour the defect most, with chemical potentials, counted from the elements at 0 K, of −4.61 eV for Eu and 0.00 eV for Ag, in equilibrium with elemental Ag, solid K₂O from the Materials Project, solid K₂S from the Materials Project, solid K₂SO₄ from the Materials Project and solid KEuO₂ from the Materials Project. These energies put the crystal 33 meV per atom above its competing phases of other formulas, so it is taken as level with them, which narrows the chemical potentials' range or fixes them.", "At a charge of 0 the defect can capture a hole from the valence-band top, which frees 1.84 eV. Its luminescence isn't settled, since its levels aren't, so these numbers are only for information. The atoms then move, by 6.1 amu^½ Å in mass-weighted distance, and give 0.51 eV to phonons, so the emission peaks at 1.33 eV. Of that relaxation, 0.32 eV is the correction for the cell's size, mostly for the ions' polarisation beyond it. The motion and its forces are only those within the cell. By the forces that set off that motion, the phonons' mean energy is 34 meV, and so the Huang–Rhys factor is 15. That makes the band 0.31 eV wide at half its height in the cold, and 0.41 eV at 300 K. The two states' parabolas cross 0.86 eV up, which is the classical barrier to capture without light. Any error in HSE06's gap passes into these energies.", "At a charge of +2 at least one starting structure didn't settle, or rearranged the whole cell, and is left out. Where Eu has a partly filled d or f shell, its levels are less sure, since r²SCAN misplaces such a shell. Spin–orbit coupling is left out, though it is strong in the f shell of Eu."]}, "run_times": {"this_property": ["Our DFT code, r²SCAN single point, 2 runs (9 atoms): 5 s (75 k-points) and 7 s (150 k-points) on 4 vCPUs.", "Our DFT code, r²SCAN single point with band energies, 3 runs (9 atoms): from 5 s (75 k-points, bands at 22 k-points) to 15 s (75 k-points, bands at 45 k-points) on 4 vCPUs (Intel Xeon), summing to 34 s.", "Our DFT code, HSE06 single point with band energies (9 atoms, 75 k-points, bands at 3 k-points): 51 s on 16 vCPUs (Intel Xeon).", "Our DFT code, r²SCAN DFPT Γ-point phonons, permittivity and Born charges with their ground state (9 atoms, 64 k-points, further k-points of its own for the field's response): 59 s on 4 vCPUs (Intel Xeon Platinum 8488C).", "pydefect, finite-size charge corrections, 15 runs: 2 to 3 s each on 4 vCPUs (AMD EPYC), summing to 38 s.", "Its runs, timed or not, include those on the perfect crystal, and any on an element, but not those behind its hull of competing phases."]}}